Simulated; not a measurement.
{"formula": "MnAl4", "space_group": "Cm", "property": "magnetic moments under pressure", "method": {"name": "r²SCAN, from cells of slightly less and more volume with the shape and atoms relaxed, at 0 K", "program": "dft", "known_error": "In our tests of r²SCAN on three strongly magnetic metals, the net moment's fall with pressure was within 12% of the measured one in two of them, but three times too small in YFe₂, and in 29 crystals whose d ln m/d ln V was 1 or more, another meta-GGA found no magnetic order in half, and typically differed by a factor of two in the rest."}, "notes": ["The remaining notes are on the crystal's structure and ground state.", "r²SCAN can give a metal moments that are too large, or that the real one lacks, and can choose the wrong order."], "caution": "The crystal's structure or ground state is in some doubt; see the notes after the results.", "structure": {"cell": {"a": 5.106, "b": 17.383, "c": 5.033, "beta": 99.64}, "sites": [["Mn", "2a", 0, 0, 0], ["Mn", "4b", 0.1422, 0.3621, 0.6545], ["Al", "2a", 0.4908, 0, 0.8433], ["Al", "2a", 0.8354, 0, 0.4806], ["Al", "4b", 0.1512, 0.118, 0.7731], ["Al", "4b", 0.2689, 0.2295, 0.3972], ["Al", "4b", 0.3063, 0.3743, 0.1727], ["Al", "4b", 0.3267, 0.0754, 0.3053], ["Al", "4b", 0.4525, 0.2466, 0.9119]], "relaxed_in": "r²SCAN", "starting_structure": "a guess, made by putting other elements into another crystal's structure, and relaxing or resizing it with learned potentials"}, "values": {"log_moment_slope_with_log_volume": 2.69, "hydrostatic_bulk_modulus_GPa": 92.1}, "ground_state": {"method": "r²SCAN", "program": "dft", "energy_above_hull_meV_per_atom": 28, "magnetic_order": "antiferromagnetic"}, "notes_on_the_results": {"notes": ["With 2% less and more volume (steps of 0.02 in ln V), and the shape and atoms relaxed, in the same magnetic order, the pressure changes by +1.93 and −1.75 GPa, which is a bulk modulus of 92.1 GPa. Each 1% of volume changes a by 0.30%, b by 0.36% and c by 0.34%, and the angles too.", "The integral of the spin density's size, which is 0.59 μB per atom, changes by −5.47% when squeezed and by +5.29% when stretched, so d ln m/d ln V is 2.69.", "The remaining notes are on the crystal's structure and ground state.", "In its magnetic order, a distortion shifts atoms by up to 0.01 Å, which is averaged out in the structure that is given."]}, "run_times": {"this_property": ["r²SCAN relaxation in a fixed cell, 9 runs (30 atoms, 240 k-points, spin-polarised): from 1.8 min (2 steps) to 3.9 min (5 steps) on 16 vCPUs (AMD EPYC), summing to 28 min."]}}